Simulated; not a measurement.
{"formula": "CaS3O10", "space_group": "P2_1/c", "property": "surface energy and band edges", "of": {"face": "(0 0 1)", "termination": "O (out of 3 O), with O at 0.92 Å, S at 1.39 Å, O at 1.80 Å, 2 O (out of 3 O) at 2.02 Å, SO at 2.16 Å, O at 2.74 Å, O at 2.82 Å, CaO2 at 3.30 Å, 2 S at 3.54 Å, CaO2 at 3.77 Å, O at 4.26 Å, O at 4.34 Å, SO at 4.91 Å, 3 O at 5.05 Å, O at 5.28 Å, S at 5.68 Å, O at 5.95 Å, O at 6.16 Å, S at 6.43 Å, O at 6.83 Å, 3 O at 7.06 Å, SO at 7.20 Å and 2 O at 7.81 Å beneath it as cut"}, "method": {"name": "r²SCAN on a slab, with HSE06 for the band edges that are marked so", "program": "dft", "known_error": "In our tests on ten faces, ionisation energies were on average 0.4 eV off in HSE06 and 0.8 in r²SCAN, and up to 1.1 and 1.7 too low (MgO), and seven faces' affinities 0.3 and 0.4 eV off on average, and up to 0.9 and 1.2; the surface energy is untested."}, "notes": ["The band edges are the crystal's own, and leave out the face's states in the gap.", "The cut isn't flat, but goes round some atoms.", "The cut breaks 5.2 Ca–O (2.41 to 2.48 Å) bonds per nm², for the two new faces together.", "The slab is bare and stoichiometric. A learned potential (PET-OMat) chose its cut and starting positions, from which r²SCAN relaxed it, with its middle held. A reconstruction may have been missed.", "The remaining notes are on the crystal's structure and ground state.", "The gap in r²SCAN is typically 20 to 30% too narrow, by our tests."], "structure": {"cell": {"a": 8.425, "b": 9.075, "c": 12.935, "beta": 128.83}, "sites": [["Ca", "4e", 0.2259, 0.2253, 0.0228], ["S", "4e", 0.0556, 0.0763, 0.2128], ["S", "4e", 0.2961, 0.612, 0.1388], ["S", "4e", 0.3533, 0.6645, 0.502], ["O", "4e", 0.0078, 0.5759, 0.6728], ["O", "4e", 0.0918, 0.6552, 0.0795], ["O", "4e", 0.1182, 0.1609, 0.1497], ["O", "4e", 0.1646, 0.1045, 0.3511], ["O", "4e", 0.1784, 0.6497, 0.3488], ["O", "4e", 0.3196, 0.5644, 0.5716], ["O", "4e", 0.328, 0.0423, 0.6338], ["O", "4e", 0.3299, 0.6721, 0.0273], ["O", "4e", 0.4526, 0.6863, 0.26], ["O", "4e", 0.4608, 0.1578, 0.9793]], "relaxed_in": "r²SCAN", "starting_structure": "a calculated one from the Materials Project", "slab": {"atoms": 168, "thickness_A": 30.2, "surface_cell": {"a": 8.43, "b": 9.07, "gamma": 90.0}}}, "values": {"surface_energy_J_per_m2": 0.17, "ionisation_energy_eV": 9.19, "electron_affinity_eV": 3.22, "ionisation_energy_hse06_eV": 10.11, "electron_affinity_hse06_eV": 2.83, "gap_at_face_eV": 5.66, "filled_surface_states_above_valence_top_eV": 0.32, "tensile_surface_stress_averaged_over_directions_N_per_m": 0.4, "outer_atoms_move_out_from_slab_middle_A": {"O": 0.06}}, "ground_state": {"method": "r²SCAN", "program": "dft", "energy_above_hull_meV_per_atom": 0, "magnetic_order": "none"}, "run_times": {"this_property": ["The learned potential PET-OMat, first guess at the structure, which DFT may not use (56 atoms): 17 s on 4 vCPUs (AMD EPYC).", "The learned potential PET-OMat, screening and relaxations of candidate slabs, 4 runs: from 3.5 min (at most 128 atoms, 1 face) to 15 min (at most 128 atoms, 9 faces) on 16 vCPUs, summing to 31 min.", "r²SCAN relaxation in a fixed cell, 6 runs (4 k-points, cell with vacuum): from 2.2 min (112 atoms, 13 steps) to 4.7 min (168 atoms, 9 steps) on 16 vCPUs, summing to 18 min.", "r²SCAN single point, 3 runs: from 27 s (56 atoms, 18 k-points) to 3.3 min (112 atoms, 9 k-points, cell with vacuum) on 4 vCPUs (Intel Xeon 6975P-C), summing to 4.2 min.", "r²SCAN single point, 9 runs: from 11 s (56 atoms, 3×3×3 k-mesh) to 2.0 min (168 atoms, 9 k-points, cell with vacuum) on 16 vCPUs, summing to 6.7 min.", "r²SCAN single point with band energies, 4 runs: from 10 s (56 atoms, 12 k-points, bands at 1 k-point) to 6.0 min (168 atoms, 9 k-points, bands at 14 k-points, cell with vacuum) on 16 vCPUs, summing to 9.7 min.", "r²SCAN single point with band energies (56 atoms, 8 k-points, bands at 1 k-point): 31 s on 4 vCPUs (Intel Xeon).", "HSE06 single point with band energies (56 atoms, 8 k-points, bands at 1 k-point): 40 s on 32 vCPUs (Intel Xeon).", "HSE06 single point, 3 runs (112 atoms, 4 k-points, cell with vacuum): 1.8 to 7.2 min each on 16 vCPUs, summing to 13 min.", "Together these used 22 vCPU-hours.", "These runs were for 3 cuts of its faces together."]}}